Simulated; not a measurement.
{"formula": "K2Co3(P2O7)2·2H2O", "space_group": "P2_1/c", "property": "altermagnetism and spin splitting", "method": {"name": "r²SCAN+U (U = 2.3 eV on Co)", "program": "dft", "known_error": "Its classing of a given order agreed with a second analysis for all 137 antiferromagnets in our tests, and r²SCAN overstated the largest splitting by 40% in the one metal that we set against photoemission (Yang et al., arXiv:2405.12575)."}, "notes": ["These values belong to the calculated collinear order, which may well not be the real one, and another order would have others.", "The remaining notes are on the crystal's structure and ground state.", "In our tests on oxides, the gap in r²SCAN with a U missed measured ones by 0.5 eV on average, and was about as often too wide as too narrow.", "r²SCAN+U can choose the wrong magnetic order, or give one to a crystal that really has none."], "caution": "Some of these results are doubtful; see the notes after them.", "values": {"is_altermagnet": true, "largest_spin_moment_within_a_sphere_μB": 2.65, "wave_type": "d", "mean_splitting_in_the_top_1_eV_of_filled_states_eV": 0.007, "mean_splitting_in_the_bottom_1_eV_of_empty_states_eV": 0.0, "largest_splitting_in_those_filled_states_eV": 0.063, "is_clearly_below_other_sorts_of_order": false, "best_other_order_less_best_altermagnet_meV_per_magnetic_atom": 0.0}, "structure": {"cell": {"a": 9.123, "b": 8.11, "c": 9.223, "beta": 99.28}, "sites": [["K", "4e", 0.4244, 0.225, 0.0232], ["Co", "2a", 0, 0, 0], ["Co", "4e", 0.1349, 0.6394, 0.9978], ["H", "4e", 0.2163, 0.0331, 0.7328], ["H", "4e", 0.3757, 0.5085, 0.2035], ["P", "4e", 0.1022, 0.1977, 0.2903], ["P", "4e", 0.3041, 0.5692, 0.7344], ["O", "4e", 0.0105, 0.2042, 0.1371], ["O", "4e", 0.0402, 0.0755, 0.3895], ["O", "4e", 0.1368, 0.1354, 0.8618], ["O", "4e", 0.1831, 0.6266, 0.6099], ["O", "4e", 0.2624, 0.1243, 0.2661], ["O", "4e", 0.2721, 0.5009, 0.1546], ["O", "4e", 0.3034, 0.6608, 0.8773], ["O", "4e", 0.456, 0.5568, 0.6908]], "relaxed_in": "r²SCAN+U (U = 2.3 eV on Co)", "starting_structure": "a calculated one from the Materials Project"}, "ground_state": {"method": "r²SCAN+U", "program": "dft", "energy_above_hull_meV_per_atom": 0, "magnetic_order": "antiferromagnetic"}, "notes_on_the_results": {"notes": ["In the calculated order, spins are parallel out to 3.35 Å, and opposed in all of the Co1–Co2 pairs at 4.70 Å and in all of the Co2–Co2 pairs at 4.95 Å. An element's sites are numbered as they come in the structure. The real crystal's pattern can be another.", "It is an altermagnet, of d-wave type. No translation or inversion takes one spin's atoms to the other's, but a twofold screw rotation does. So the two spins' bands are split, with a sign that changes across two surfaces through Γ. Of the orders that were searched, the best that isn't an altermagnet lies within 0.5 meV per Co of it, which is too close to rank. That compares the best order of each sort on the structure and k-points of the search's rougher runs, and so leaves out what each gains by relaxing. The two oppose about the same shares of the near pairs of spins, so a list of orders by those shares may show them as one. An order that alternates from cell to cell is no altermagnet. For each of the 7 distinct ways to double the cell, the one that is most like this order was also run, with no atom moved from this order's own relaxed structure. The lowest of those, which alternates across the (100) planes, lies within 0.5 meV per Co of it, which is too close to rank. The energy that is given for the best other order counts the lowest of the doubled cells too.", "The splittings leave out spin–orbit coupling, and are between each band and the same band of the other spin at its k-point. A mean splitting is over a mesh of 251 k-points that is skewed to keep off the planes where symmetry allows no splitting. The largest splitting found in the top 1 eV of the filled states is 0.063 eV, between −1.02 and −0.96 eV from the valence top, at a point near k = (0.17, 0.31, 0.26). Bands are paired in order of energy, which understates a splitting where they cross. Here k is in the reciprocal axes of the conventional cell."]}, "run_times": {"this_property": ["r²SCAN+U single point with band energies (58 atoms, 60 k-points, bands at 125 k-points, spin-polarised): 2.8 min on 16 vCPUs (AMD EPYC).", "r²SCAN+U single point, 8 runs (spin-polarised): from 37 s (58 atoms, 32 k-points) to 2.5 min (116 atoms, 16 k-points) on 16 vCPUs (AMD EPYC), summing to 13 min.", "Together these used 4.2 vCPU-hours."]}}